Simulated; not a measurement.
{"formula": "ZnSe", "space_group": "F-43m", "property": "electronic permittivity and Born charges", "method": {"name": "HSE06 perturbation theory, with the ions held, on the structure from r²SCAN", "program": "dft", "known_error": "In our tests of HSE06 on 19 crystals without moments, the electronic permittivity was typically 2% from the measured one, and at worst 35% too low."}, "notes": ["The indices and the reflectance, at normal incidence, hold well below the gap and above the vibrations, and the polarisability is by Clausius and Mossotti's relation.", "The structure's stability wasn't tested in HSE06.", "The remaining notes are on the crystal's structure and ground state.", "The gap in r²SCAN is typically 20 to 30% too narrow, by our tests."], "values": {"electronic_permittivity": 6.03, "refractive_index": 2.46, "principal_refractive_indices": [2.456, 2.456, 2.456], "birefringence": 0.0, "reflectance_below_the_gap": 0.177, "electronic_polarisability_Å3_per_formula_unit": 6.8, "electronic_permittivity_tensor": [[6.03, 0, 0], [0, 6.03, 0], [0, 0, 6.03]], "born_charges_e": [{"site": "Zn", "mean": 2.06}, {"site": "Se", "mean": -2.06}]}, "measured": ["The measured electronic permittivity is 5.9 (quoted by Riemelmoser et al., Nature Communications, 2026).", "The measured refractive index is 2.403, for light of 10.5 μm, at 293 K, on a vapour-deposited specimen (quoted by Durvasula and Murarka, GACIAC HB-84-01, 1984).", "An index that is measured with visible or near-infrared light lies above its long-wavelength limit, and the more so the nearer the light is to the gap.", "Measured: electronic permittivity 5.9 (cubic).", "Measured: electronic permittivity 6.1 (zincblende).", "Measured: electronic permittivity 5.7.", "Measured: refractive index 2.4 (mean value).", "Measured: refractive index 2.41 (mid-infrared).", "Measured: refractive index 2.6 (cubic, single crystal, at 633 nm)."], "structure": {"cell": {"a": 5.666}, "sites": [["Zn", "4a", 0, 0, 0], ["Se", "4c", 0.25, 0.25, 0.25]], "relaxed_in": "r²SCAN", "starting_structure": "a measured one from the Crystallography Open Database"}, "ground_state": {"method": "r²SCAN", "program": "dft", "energy_above_hull_meV_per_atom": 0, "magnetic_order": "none"}, "run_times": {"this_property": ["HSE06 single point (2 atoms, 5×5×5 k-mesh): 3 s on 16 vCPUs (Intel Xeon).", "HSE06 DFPT permittivity and Born charges with their ground state (2 atoms, 5×5×5 k-mesh, 6×6×6 k-mesh for the field's response in a reduced basis, 3×3×3 k-mesh for the exact exchange in that response): 27 s on 16 vCPUs (Intel Xeon).", "Together these used 8.0 vCPU-minutes."]}}